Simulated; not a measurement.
{"material": "amorphous Zr₀.₇Tm₀.₃O₁.₈₅ on 4H-SiC", "family": "amorphous insulators on GaN and silicon carbide", "design": {"channel": "4H-SiC", "host": "Zr", "guest": "Tm", "share": 0.3, "nitrogen": 0}, "what": "one periodic stack of amorphous Zr₀.₇Tm₀.₃O₁.₈₅ and 4H-SiC(0001), with two interfaces", "formula": "Tm10Zr23C120H24O73Si120", "method": "Quenched from the melt with the learned potential PET-MAD, and partly relaxed in r²SCAN (our DFT code) with the channel's inner planes held. The barriers use this stack's line-up, HSE06 edges for the channel, and dielectric-dependent PBE0 edges for the vibrating glass. The channel is two mirrored halves, whose backs are capped with hydrogen and face each other across a gap.", "check_against_measurements": {"summary": "Barriers for holes were compared with 18 photoemission values from three groups, mostly of simple oxides on GaN. A change of insulator within one group's values was 0.63 eV off, against 1.03 eV for predicting no change, but among the metal oxides alone it was hardly better than predicting no change. Barriers for electrons failed the same check (1.6 eV off, no better than no change), and oxynitrides, the interface's own dipole and the other properties are unchecked.", "properties": {"barrier for holes": {"bar": "missed, with an error in a change of 0.63 eV, where 0.5 was allowed and predicting no change gives 1.03", "least_change_taken_as_resolved": "0.65 eV"}}, "failed": {"barrier for electrons": "an error in a change of 1.63 eV, against a bar of 0.50 and 1.60 for predicting no change"}}, "known_limit": "Against 12 measured cases on GaN and SiC, ten of this method's conduction edges were within about 0.8 eV, as often high as low. MgO's was about 3 eV too low, and that of an oxide of Al and Ti 1.5 eV too high. So a change in the barrier for electrons between insulators was no better than predicting none. Where our DFT code holds a lanthanide's 4f shell in the core, it uses pslibrary's PAW files with an added f projector. That projector was set by agreement with VASP, so a repeat in VASP isn't wholly independent.", "caveats": ["The learned potential treated Tm as Lu. DFT has Tm with its 4f shell in the core, so the edges leave out any 4f levels.", "By our own rule, a cell is partly crystallised if its cations' strongest Bragg peak is over half a perfect crystal's. Glassy ones have 0.15 to 0.4 of it, and some lie between.", "The hybrid's gaps of these glasses can miss those of real films by about 2 eV either way. Silica's is 9.9 eV against a measured 8.9 (Afanas'ev and Stesmans, 2000), and MgO's barriers on GaN are 2.3 eV for holes and 0.1 for electrons, against a measured 1.2 and 2.8 (Supardan and colleagues, 2019)."], "quench_ps": 13.8, "partly_crystallised": false, "strongest_bragg_peak_of_the_cations": 0.31, "barriers_ev": {"electrons": 0.117, "holes": 2.468}, "r2scan_gap_at_one_k_point_ev": 2.485, "largest_force_left_ev_angstrom": 0.043, "structure_from_learned_potential": {"lattice_angstrom": [[9.228, 5.328, 0.0], [-9.228, 5.328, 0.0], [0.0, 0.0, 43.953]], "sites_fractional": [["Si", 0.9947, 0.5025, 0.6219], ["Si", 0.1654, 0.8393, 0.6258], ["Si", 0.9957, 0.0031, 0.6246], ["Si", 0.1638, 0.3414, 0.6243], ["Si", 0.3324, 0.6702, 0.6224], ["Si", 0.3287, 0.1675, 0.6233], ["Si", 0.4956, 0.4986, 0.6246], ["Si", 0.6619, 0.8345, 0.6229], ["Si", 0.4981, 0.004, 0.624], ["Si", 0.6635, 0.3357, 0.6235], ["Si", 0.83, 0.668, 0.6233], ["Si", 0.8333, 0.1711, 0.6231], ["C", 0.1644, 0.671, 0.61], ["C", 0.3303, 0.002, 0.6096], ["C", 0.1621, 0.1708, 0.6104], ["C", 0.3319, 0.5023, 0.6095], ["C", 0.4977, 0.8364, 0.6087], ["C", 0.4962, 0.3336, 0.6094], ["C", 0.6625, 0.6664, 0.6098], ["C", 0.8304, 0.0013, 0.6094], ["C", 0.6656, 0.1698, 0.6096], ["C", 0.8295, 0.5025, 0.6085], ["C", 0.998, 0.8366, 0.6105], ["C", 0.9988, 0.3378, 0.6085], ["Si", 0.1664, 0.668, 0.5665], ["Si", 0.3326, 0.0001, 0.5666], ["Si", 0.1655, 0.1674, 0.5667], ["Si", 0.3331, 0.5, 0.5664], ["Si", 0.4997, 0.8339, 0.5661], ["Si", 0.4993, 0.3333, 0.5664], ["Si", 0.6657, 0.6662, 0.5665], ["Si", 0.833, 0.0001, 0.5664], ["Si", 0.6663, 0.1671, 0.5665], ["Si", 0.8325, 0.5004, 0.5659], ["Si", 0.0, 0.8342, 0.5668], ["Si", 0.0001, 0.334, 0.566], ["C", 0.1667, 0.5, 0.552], ["C", 0.3333, 0.8333, 0.552], ["C", 0.1667, 1.0, 0.552], ["C", 0.3333, 0.3333, 0.552], ["C", 0.5, 0.6667, 0.552], ["C", 0.5, 0.1667, 0.552], ["C", 0.6667, 0.5, 0.552], ["C", 0.8333, 0.8333, 0.552], ["C", 0.6667, 1.0, 0.552], ["C", 0.8333, 0.3333, 0.552], ["C", 0.0, 0.6667, 0.552], ["C", 0.0, 0.1667, 0.552], ["Si", 0.1667, 0.5, 0.5089], ["Si", 0.3333, 0.8333, 0.5089], ["Si", 0.1667, 1.0, 0.5089], ["Si", 0.3333, 0.3333, 0.5089], ["Si", 0.5, 0.6667, 0.5089], ["Si", 0.5, 0.1667, 0.5089], ["Si", 0.6667, 0.5, 0.5089], ["Si", 0.8333, 0.8333, 0.5089], ["Si", 0.6667, 1.0, 0.5089], ["Si", 0.8333, 0.3333, 0.5089], ["Si", 0.0, 0.6667, 0.5089], ["Si", 0.0, 0.1667, 0.5089], ["C", 0.1667, 0.6667, 0.4946], ["C", 0.3333, 0.0, 0.4946], ["C", 0.1667, 0.1667, 0.4946], ["C", 0.3333, 0.5, 0.4946], ["C", 0.5, 0.8333, 0.4946], ["C", 0.5, 0.3333, 0.4946], ["C", 0.6667, 0.6667, 0.4946], ["C", 0.8333, 0.0, 0.4946], ["C", 0.6667, 0.1667, 0.4946], ["C", 0.8333, 0.5, 0.4946], ["C", 0.0, 0.8333, 0.4946], ["C", 0.0, 0.3333, 0.4946], ["Si", 0.1667, 0.6667, 0.4516], ["Si", 0.3333, 0.0, 0.4516], ["Si", 0.1667, 0.1667, 0.4516], ["Si", 0.3333, 0.5, 0.4516], ["Si", 0.5, 0.8333, 0.4516], ["Si", 0.5, 0.3333, 0.4516], ["Si", 0.6667, 0.6667, 0.4516], ["Si", 0.8333, 0.0, 0.4516], ["Si", 0.6667, 0.1667, 0.4516], ["Si", 0.8333, 0.5, 0.4516], ["Si", 0.0, 0.8333, 0.4516], ["Si", 0.0, 0.3333, 0.4516], ["C", 1.0, 0.5, 0.4374], ["C", 0.1667, 0.8333, 0.4374], ["C", 0.0, 0.0, 0.4374], ["C", 0.1667, 0.3333, 0.4374], ["C", 0.3333, 0.6667, 0.4374], ["C", 0.3333, 0.1667, 0.4374], ["C", 0.5, 0.5, 0.4374], ["C", 0.6667, 0.8333, 0.4374], ["C", 0.5, 1.0, 0.4374], ["C", 0.6667, 0.3333, 0.4374], ["C", 0.8333, 0.6667, 0.4374], ["C", 0.8333, 0.1667, 0.4374], ["Si", 1.0, 0.5, 0.3943], ["Si", 0.1667, 0.8333, 0.3943], ["Si", 0.0, 0.0, 0.3943], ["Si", 0.1667, 0.3333, 0.3943], ["Si", 0.3333, 0.6667, 0.3943], ["Si", 0.3333, 0.1667, 0.3943], ["Si", 0.5, 0.5, 0.3943], ["Si", 0.6667, 0.8333, 0.3943], ["Si", 0.5, 1.0, 0.3943], ["Si", 0.6667, 0.3333, 0.3943], ["Si", 0.8333, 0.6667, 0.3943], ["Si", 0.8333, 0.1667, 0.3943], ["C", 0.1667, 0.6667, 0.38], ["C", 0.3333, 0.0, 0.38], ["C", 0.1667, 0.1667, 0.38], ["C", 0.3333, 0.5, 0.38], ["C", 0.5, 0.8333, 0.38], ["C", 0.5, 0.3333, 0.38], ["C", 0.6667, 0.6667, 0.38], ["C", 0.8333, 0.0, 0.38], ["C", 0.6667, 0.1667, 0.38], ["C", 0.8333, 0.5, 0.38], ["C", 0.0, 0.8333, 0.38], ["C", 0.0, 0.3333, 0.38], ["H", 0.1667, 0.6667, 0.3557], ["H", 0.3333, 0.0, 0.3557], ["H", 0.1667, 0.1667, 0.3557], ["H", 0.3333, 0.5, 0.3557], ["H", 0.5, 0.8333, 0.3557], ["H", 0.5, 0.3333, 0.3557], ["H", 0.6667, 0.6667, 0.3557], ["H", 0.8333, 0.0, 0.3557], ["H", 0.6667, 0.1667, 0.3557], ["H", 0.8333, 0.5, 0.3557], ["H", 0.0, 0.8333, 0.3557], ["H", 0.0, 0.3333, 0.3557], ["Si", 0.9992, 0.4991, 0.9999], ["Si", 0.1727, 0.8307, 0.9996], ["Si", 0.0025, 0.9989, 0.0001], ["Si", 0.1649, 0.3302, 0.0002], ["Si", 0.3341, 0.6649, 0.0011], ["Si", 0.3284, 0.1617, 0.9994], ["Si", 0.5056, 0.5045, 1.0], ["Si", 0.6683, 0.8311, 0.9997], ["Si", 0.5051, 0.0009, 0.9987], ["Si", 0.6661, 0.3306, 0.9986], ["Si", 0.8403, 0.671, 0.0005], ["Si", 0.8358, 0.1679, 0.9989], ["C", 0.1674, 0.6642, 0.015], ["C", 0.3378, 0.0, 0.0135], ["C", 0.1657, 0.1651, 0.0146], ["C", 0.3351, 0.4975, 0.0139], ["C", 0.5025, 0.8337, 0.014], ["C", 0.4995, 0.3325, 0.0128], ["C", 0.671, 0.6679, 0.0147], ["C", 0.8347, 0.9999, 0.0132], ["C", 0.6696, 0.1673, 0.0135], ["C", 0.8315, 0.499, 0.0135], ["C", 0.0062, 0.8351, 0.0145], ["C", 0.9999, 0.3321, 0.0145], ["Si", 0.1666, 0.6663, 0.0574], ["Si", 0.3343, 0.9999, 0.0568], ["Si", 0.1663, 0.1663, 0.0574], ["Si", 0.3334, 0.4992, 0.0572], ["Si", 0.5005, 0.8339, 0.0571], ["Si", 0.4999, 0.3331, 0.0566], ["Si", 0.6673, 0.6668, 0.0574], ["Si", 0.8336, 0.0002, 0.0568], ["Si", 0.6673, 0.167, 0.0569], ["Si", 0.8326, 0.4995, 0.0569], ["Si", 0.0014, 0.8338, 0.0573], ["Si", 0.9998, 0.3329, 0.0572], ["C", 0.1667, 0.5, 0.0715], ["C", 0.3333, 0.8333, 0.0715], ["C", 0.1667, 1.0, 0.0715], ["C", 0.3333, 0.3333, 0.0715], ["C", 0.5, 0.6667, 0.0715], ["C", 0.5, 0.1667, 0.0715], ["C", 0.6667, 0.5, 0.0715], ["C", 0.8333, 0.8333, 0.0715], ["C", 0.6667, 1.0, 0.0715], ["C", 0.8333, 0.3333, 0.0715], ["C", 0.0, 0.6667, 0.0715], ["C", 0.0, 0.1667, 0.0715], ["Si", 0.1667, 0.5, 0.1146], ["Si", 0.3333, 0.8333, 0.1146], ["Si", 0.1667, 1.0, 0.1146], ["Si", 0.3333, 0.3333, 0.1146], ["Si", 0.5, 0.6667, 0.1146], ["Si", 0.5, 0.1667, 0.1146], ["Si", 0.6667, 0.5, 0.1146], ["Si", 0.8333, 0.8333, 0.1146], ["Si", 0.6667, 1.0, 0.1146], ["Si", 0.8333, 0.3333, 0.1146], ["Si", 0.0, 0.6667, 0.1146], ["Si", 0.0, 0.1667, 0.1146], ["C", 0.1667, 0.6667, 0.1289], ["C", 0.3333, 0.0, 0.1289], ["C", 0.1667, 0.1667, 0.1289], ["C", 0.3333, 0.5, 0.1289], ["C", 0.5, 0.8333, 0.1289], ["C", 0.5, 0.3333, 0.1289], ["C", 0.6667, 0.6667, 0.1289], ["C", 0.8333, 0.0, 0.1289], ["C", 0.6667, 0.1667, 0.1289], ["C", 0.8333, 0.5, 0.1289], ["C", 0.0, 0.8333, 0.1289], ["C", 0.0, 0.3333, 0.1289], ["Si", 0.1667, 0.6667, 0.1719], ["Si", 0.3333, 0.0, 0.1719], ["Si", 0.1667, 0.1667, 0.1719], ["Si", 0.3333, 0.5, 0.1719], ["Si", 0.5, 0.8333, 0.1719], ["Si", 0.5, 0.3333, 0.1719], ["Si", 0.6667, 0.6667, 0.1719], ["Si", 0.8333, 0.0, 0.1719], ["Si", 0.6667, 0.1667, 0.1719], ["Si", 0.8333, 0.5, 0.1719], ["Si", 0.0, 0.8333, 0.1719], ["Si", 0.0, 0.3333, 0.1719], ["C", 1.0, 0.5, 0.1861], ["C", 0.1667, 0.8333, 0.1861], ["C", 0.0, 0.0, 0.1861], ["C", 0.1667, 0.3333, 0.1861], ["C", 0.3333, 0.6667, 0.1861], ["C", 0.3333, 0.1667, 0.1861], ["C", 0.5, 0.5, 0.1861], ["C", 0.6667, 0.8333, 0.1861], ["C", 0.5, 1.0, 0.1861], ["C", 0.6667, 0.3333, 0.1861], ["C", 0.8333, 0.6667, 0.1861], ["C", 0.8333, 0.1667, 0.1861], ["Si", 1.0, 0.5, 0.2291], ["Si", 0.1667, 0.8333, 0.2291], ["Si", 0.0, 0.0, 0.2291], ["Si", 0.1667, 0.3333, 0.2291], ["Si", 0.3333, 0.6667, 0.2291], ["Si", 0.3333, 0.1667, 0.2291], ["Si", 0.5, 0.5, 0.2291], ["Si", 0.6667, 0.8333, 0.2291], ["Si", 0.5, 1.0, 0.2291], ["Si", 0.6667, 0.3333, 0.2291], ["Si", 0.8333, 0.6667, 0.2291], ["Si", 0.8333, 0.1667, 0.2291], ["C", 0.1667, 0.6667, 0.2435], ["C", 0.3333, 0.0, 0.2435], ["C", 0.1667, 0.1667, 0.2435], ["C", 0.3333, 0.5, 0.2435], ["C", 0.5, 0.8333, 0.2435], ["C", 0.5, 0.3333, 0.2435], ["C", 0.6667, 0.6667, 0.2435], ["C", 0.8333, 0.0, 0.2435], ["C", 0.6667, 0.1667, 0.2435], ["C", 0.8333, 0.5, 0.2435], ["C", 0.0, 0.8333, 0.2435], ["C", 0.0, 0.3333, 0.2435], ["H", 0.1667, 0.6667, 0.2678], ["H", 0.3333, 0.0, 0.2678], ["H", 0.1667, 0.1667, 0.2678], ["H", 0.3333, 0.5, 0.2678], ["H", 0.5, 0.8333, 0.2678], ["H", 0.5, 0.3333, 0.2678], ["H", 0.6667, 0.6667, 0.2678], ["H", 0.8333, 0.0, 0.2678], ["H", 0.6667, 0.1667, 0.2678], ["H", 0.8333, 0.5, 0.2678], ["H", 0.0, 0.8333, 0.2678], ["H", 0.0, 0.3333, 0.2678], ["O", 0.7899, 0.6472, 0.7233], ["O", 0.3356, 0.6598, 0.9642], ["O", 0.9955, 0.8997, 0.7187], ["Zr", 0.9885, 0.1817, 0.6916], ["O", 0.3712, 0.8548, 0.8499], ["O", 0.8258, 0.6648, 0.6612], ["O", 0.6092, 0.7544, 0.7249], ["O", 0.3124, 0.1571, 0.9627], ["O", 0.5288, 0.9956, 0.7341], ["O", 0.9076, 0.1273, 0.8457], ["O", 0.1549, 0.5112, 0.8462], ["Zr", 0.3207, 0.8095, 0.7571], ["O", 0.8701, 0.9531, 0.7695], ["O", 0.4827, 0.4821, 0.6619], ["Zr", 0.8155, 0.525, 0.8801], ["O", 0.476, 0.2247, 0.7813], ["Tm", 0.9514, 0.1369, 0.7992], ["Zr", 0.5344, 0.9461, 0.8163], ["O", 0.3177, 0.1651, 0.6606], ["O", 0.0532, 0.9087, 0.8037], ["O", 0.366, 0.4561, 0.7297], ["O", 0.6222, 0.8474, 0.8396], ["Tm", 0.9566, 0.3219, 0.8724], ["O", 0.4844, 0.1814, 0.9071], ["Zr", 0.1538, 0.5474, 0.6891], ["Zr", 0.3857, 0.3258, 0.6942], ["O", 0.1986, 0.9192, 0.7501], ["O", 0.3545, 0.9354, 0.7951], ["O", 0.2616, 0.0683, 0.8415], ["Zr", 0.6709, 0.1662, 0.9266], ["O", 0.9945, 0.496, 0.9636], ["O", 0.6331, 0.4924, 0.9061], ["Zr", 0.2615, 0.0675, 0.7941], ["O", 0.6498, 0.312, 0.9606], ["O", 0.5264, 0.5197, 0.962], ["Zr", 0.4069, 0.039, 0.8738], ["O", 0.72, 0.0866, 0.7887], ["O", 0.2238, 0.6045, 0.7743], ["Zr", 0.5893, 0.5756, 0.7461], ["O", 0.1727, 0.1807, 0.7066], ["Tm", 0.4941, 0.8174, 0.9328], ["O", 0.0264, 0.6941, 0.8466], ["Zr", 0.782, 0.9454, 0.8735], ["O", 0.5084, 0.8162, 0.7787], ["Zr", 0.7038, 0.6702, 0.9321], ["O", 0.8546, 0.3989, 0.8363], ["Zr", 0.2542, 0.4259, 0.769], ["O", 0.7713, 0.315, 0.7183], ["O", 0.1662, 0.8544, 0.6633], ["Zr", 0.2047, 0.6825, 0.8729], ["O", 0.7403, 0.6713, 0.7803], ["O", 0.8561, 0.181, 0.6596], ["Tm", 0.0618, 0.8668, 0.9319], ["O", 0.8554, 0.6938, 0.9632], ["O", 0.5797, 0.4034, 0.7199], ["Zr", 0.9967, 0.1506, 0.9315], ["O", 0.8091, 0.0268, 0.7126], ["O", 0.3311, 0.6699, 0.66], ["O", 0.7476, 0.3615, 0.7735], ["O", 0.4544, 0.5231, 0.7871], ["Zr", 0.9547, 0.8015, 0.7609], ["Tm", 0.4754, 0.323, 0.9376], ["Zr", 0.6928, 0.9486, 0.7527], ["O", 0.15, 0.3222, 0.9627], ["O", 0.6692, 0.3524, 0.6604], ["O", 0.99, 0.0054, 0.6629], ["O", 0.9867, 0.5058, 0.6595], ["O", 0.0682, 0.3729, 0.7201], ["O", 0.1852, 0.2188, 0.7856], ["Tm", 0.4995, 0.8524, 0.689], ["O", 0.6624, 0.4882, 0.8402], ["Tm", 0.1549, 0.5088, 0.9357], ["O", 0.3197, 0.6678, 0.9055], ["Tm", 0.6406, 0.6646, 0.8214], ["O", 0.497, 0.001, 0.6606], ["O", 0.0185, 0.3528, 0.7828], ["Zr", 0.1871, 0.9941, 0.6979], ["O", 0.1047, 0.3252, 0.9059], ["O", 0.5249, 0.0042, 0.961], ["O", 0.8367, 0.1674, 0.9607], ["O", 0.9946, 0.9996, 0.897], ["Tm", 0.8035, 0.8195, 0.6921], ["Zr", 0.7993, 0.4978, 0.6913], ["O", 0.887, 0.7129, 0.9035], ["O", 0.5615, 0.1377, 0.8382], ["Zr", 0.6606, 0.3278, 0.8152], ["Zr", 0.5715, 0.2122, 0.7405], ["O", 0.8401, 0.8179, 0.8483], ["O", 0.1592, 0.36, 0.6624], ["O", 0.0054, 0.0008, 0.962], ["O", 0.6537, 0.7888, 0.9043], ["O", 0.179, 0.8255, 0.963], ["O", 0.0203, 0.5442, 0.8966], ["O", 0.6534, 0.8289, 0.6601], ["O", 0.0019, 0.5781, 0.7129], ["Zr", 0.053, 0.8912, 0.8544], ["Zr", 0.9379, 0.4344, 0.7484], ["O", 0.769, 0.3271, 0.8953], ["O", 0.6639, 0.8166, 0.9623], ["O", 0.9843, 0.6289, 0.7714], ["O", 0.8253, 0.1175, 0.9045], ["O", 0.2979, 0.7252, 0.7145], ["Tm", 0.0467, 0.5536, 0.8114], ["O", 0.5477, 0.9883, 0.899], ["O", 0.1965, 0.8885, 0.89], ["O", 0.392, 0.1427, 0.7145]]}, "structure_after_r2scan": {"lattice_angstrom": [[9.228, 5.328, 0.0], [-9.228, 5.328, 0.0], [0.0, 0.0, 43.953]], "sites_fractional": [["Si", 0.9959, 0.5019, 0.6218], ["Si", 0.1671, 0.8382, 0.625], ["Si", 0.9978, 0.0028, 0.6243], ["Si", 0.1652, 0.3419, 0.6237], ["Si", 0.3342, 0.6703, 0.6222], ["Si", 0.3308, 0.1675, 0.6228], ["Si", 0.4966, 0.4983, 0.6244], ["Si", 0.6642, 0.8344, 0.623], ["Si", 0.4994, 0.0039, 0.624], ["Si", 0.6649, 0.3356, 0.6236], ["Si", 0.8314, 0.6676, 0.6232], ["Si", 0.8347, 0.1703, 0.6232], ["C", 0.1656, 0.6701, 0.6098], ["C", 0.332, 0.0019, 0.6093], ["C", 0.1639, 0.171, 0.6103], ["C", 0.3335, 0.5028, 0.6092], ["C", 0.4996, 0.8366, 0.6089], ["C", 0.4978, 0.3337, 0.6093], ["C", 0.6639, 0.6663, 0.6099], ["C", 0.832, 0.0011, 0.6094], ["C", 0.667, 0.1697, 0.6098], ["C", 0.8308, 0.5022, 0.6086], ["C", 0.9992, 0.836, 0.6103], ["C", 0.9992, 0.3372, 0.6084], ["Si", 0.1666, 0.6677, 0.5664], ["Si", 0.3331, 0.0, 0.5664], ["Si", 0.1658, 0.1675, 0.5666], ["Si", 0.3334, 0.5001, 0.5662], ["Si", 0.5, 0.834, 0.5661], ["Si", 0.4997, 0.3333, 0.5663], ["Si", 0.6658, 0.6661, 0.5665], ["Si", 0.8332, 1.0, 0.5664], ["Si", 0.6666, 0.1671, 0.5666], ["Si", 0.8326, 0.5002, 0.5659], ["Si", 1.0, 0.8339, 0.5667], ["Si", 1.0, 0.3339, 0.5659], ["C", 0.1667, 0.5, 0.552], ["C", 0.3333, 0.8333, 0.552], ["C", 0.1667, 1.0, 0.552], ["C", 0.3333, 0.3333, 0.552], ["C", 0.5, 0.6667, 0.552], ["C", 0.5, 0.1667, 0.552], ["C", 0.6667, 0.5, 0.552], ["C", 0.8333, 0.8333, 0.552], ["C", 0.6667, 1.0, 0.552], ["C", 0.8333, 0.3333, 0.552], ["C", 0.0, 0.6667, 0.552], ["C", 0.0, 0.1667, 0.552], ["Si", 0.1667, 0.5, 0.5089], ["Si", 0.3333, 0.8333, 0.5089], ["Si", 0.1667, 1.0, 0.5089], ["Si", 0.3333, 0.3333, 0.5089], ["Si", 0.5, 0.6667, 0.5089], ["Si", 0.5, 0.1667, 0.5089], ["Si", 0.6667, 0.5, 0.5089], ["Si", 0.8333, 0.8333, 0.5089], ["Si", 0.6667, 1.0, 0.5089], ["Si", 0.8333, 0.3333, 0.5089], ["Si", 0.0, 0.6667, 0.5089], ["Si", 0.0, 0.1667, 0.5089], ["C", 0.1667, 0.6667, 0.4946], ["C", 0.3333, 0.0, 0.4946], ["C", 0.1667, 0.1667, 0.4946], ["C", 0.3333, 0.5, 0.4946], ["C", 0.5, 0.8333, 0.4946], ["C", 0.5, 0.3333, 0.4946], ["C", 0.6667, 0.6667, 0.4946], ["C", 0.8333, 0.0, 0.4946], ["C", 0.6667, 0.1667, 0.4946], ["C", 0.8333, 0.5, 0.4946], ["C", 0.0, 0.8333, 0.4946], ["C", 0.0, 0.3333, 0.4946], ["Si", 0.1667, 0.6667, 0.4516], ["Si", 0.3333, 0.0, 0.4516], ["Si", 0.1667, 0.1667, 0.4516], ["Si", 0.3333, 0.5, 0.4516], ["Si", 0.5, 0.8333, 0.4516], ["Si", 0.5, 0.3333, 0.4516], ["Si", 0.6667, 0.6667, 0.4516], ["Si", 0.8333, 0.0, 0.4516], ["Si", 0.6667, 0.1667, 0.4516], ["Si", 0.8333, 0.5, 0.4516], ["Si", 0.0, 0.8333, 0.4516], ["Si", 0.0, 0.3333, 0.4516], ["C", 1.0, 0.5, 0.4374], ["C", 0.1667, 0.8333, 0.4374], ["C", 0.0, 0.0, 0.4374], ["C", 0.1667, 0.3333, 0.4374], ["C", 0.3333, 0.6667, 0.4374], ["C", 0.3333, 0.1667, 0.4374], ["C", 0.5, 0.5, 0.4374], ["C", 0.6667, 0.8333, 0.4374], ["C", 0.5, 1.0, 0.4374], ["C", 0.6667, 0.3333, 0.4374], ["C", 0.8333, 0.6667, 0.4374], ["C", 0.8333, 0.1667, 0.4374], ["Si", 1.0, 0.5, 0.3943], ["Si", 0.1667, 0.8333, 0.3943], ["Si", 0.0, 0.0, 0.3943], ["Si", 0.1667, 0.3333, 0.3943], ["Si", 0.3333, 0.6667, 0.3943], ["Si", 0.3333, 0.1667, 0.3943], ["Si", 0.5, 0.5, 0.3943], ["Si", 0.6667, 0.8333, 0.3943], ["Si", 0.5, 1.0, 0.3943], ["Si", 0.6667, 0.3333, 0.3943], ["Si", 0.8333, 0.6667, 0.3943], ["Si", 0.8333, 0.1667, 0.3943], ["C", 0.1667, 0.6667, 0.38], ["C", 0.3333, 0.0, 0.38], ["C", 0.1667, 0.1667, 0.38], ["C", 0.3333, 0.5, 0.38], ["C", 0.5, 0.8333, 0.38], ["C", 0.5, 0.3333, 0.38], ["C", 0.6667, 0.6667, 0.38], ["C", 0.8333, 0.0, 0.38], ["C", 0.6667, 0.1667, 0.38], ["C", 0.8333, 0.5, 0.38], ["C", 0.0, 0.8333, 0.38], ["C", 0.0, 0.3333, 0.38], ["H", 0.1667, 0.6667, 0.3557], ["H", 0.3333, 0.0, 0.3557], ["H", 0.1667, 0.1667, 0.3557], ["H", 0.3333, 0.5, 0.3557], ["H", 0.5, 0.8333, 0.3557], ["H", 0.5, 0.3333, 0.3557], ["H", 0.6667, 0.6667, 0.3557], ["H", 0.8333, 0.0, 0.3557], ["H", 0.6667, 0.1667, 0.3557], ["H", 0.8333, 0.5, 0.3557], ["H", 0.0, 0.8333, 0.3557], ["H", 0.0, 0.3333, 0.3557], ["Si", 0.9982, 0.4971, 1.0], ["Si", 0.1726, 0.8288, 1.0], ["Si", 0.002, 0.9965, 0.0006], ["Si", 0.1642, 0.328, 0.0006], ["Si", 0.3324, 0.6623, 0.0013], ["Si", 0.3271, 0.1588, 0.9996], ["Si", 0.505, 0.5015, 0.0001], ["Si", 0.6675, 0.828, 0.9999], ["Si", 0.5042, 0.9981, 0.999], ["Si", 0.6649, 0.3277, 0.9987], ["Si", 0.84, 0.6691, 0.0008], ["Si", 0.8351, 0.1656, 0.9995], ["C", 0.1664, 0.662, 0.0151], ["C", 0.3375, 0.9982, 0.0138], ["C", 0.1652, 0.1633, 0.0149], ["C", 0.3347, 0.4956, 0.0139], ["C", 0.5015, 0.8309, 0.014], ["C", 0.4987, 0.3299, 0.0129], ["C", 0.6704, 0.6653, 0.0148], ["C", 0.8339, 0.9975, 0.0133], ["C", 0.6689, 0.1651, 0.0136], ["C", 0.8306, 0.4968, 0.0134], ["C", 0.0057, 0.8331, 0.0147], ["C", 0.9994, 0.3306, 0.0146], ["Si", 0.1664, 0.6658, 0.0574], ["Si", 0.3343, 0.9996, 0.0569], ["Si", 0.1662, 0.166, 0.0575], ["Si", 0.3334, 0.4988, 0.0571], ["Si", 0.5002, 0.8333, 0.0571], ["Si", 0.4997, 0.3327, 0.0567], ["Si", 0.6672, 0.6663, 0.0574], ["Si", 0.8334, 0.9997, 0.0569], ["Si", 0.6671, 0.1666, 0.0569], ["Si", 0.8323, 0.4991, 0.0569], ["Si", 0.0013, 0.8335, 0.0574], ["Si", 0.9996, 0.3327, 0.0572], ["C", 0.1667, 0.5, 0.0715], ["C", 0.3333, 0.8333, 0.0715], ["C", 0.1667, 1.0, 0.0715], ["C", 0.3333, 0.3333, 0.0715], ["C", 0.5, 0.6667, 0.0715], ["C", 0.5, 0.1667, 0.0715], ["C", 0.6667, 0.5, 0.0715], ["C", 0.8333, 0.8333, 0.0715], ["C", 0.6667, 1.0, 0.0715], ["C", 0.8333, 0.3333, 0.0715], ["C", 0.0, 0.6667, 0.0715], ["C", 0.0, 0.1667, 0.0715], ["Si", 0.1667, 0.5, 0.1146], ["Si", 0.3333, 0.8333, 0.1146], ["Si", 0.1667, 1.0, 0.1146], ["Si", 0.3333, 0.3333, 0.1146], ["Si", 0.5, 0.6667, 0.1146], ["Si", 0.5, 0.1667, 0.1146], ["Si", 0.6667, 0.5, 0.1146], ["Si", 0.8333, 0.8333, 0.1146], ["Si", 0.6667, 1.0, 0.1146], ["Si", 0.8333, 0.3333, 0.1146], ["Si", 0.0, 0.6667, 0.1146], ["Si", 0.0, 0.1667, 0.1146], ["C", 0.1667, 0.6667, 0.1289], ["C", 0.3333, 0.0, 0.1289], ["C", 0.1667, 0.1667, 0.1289], ["C", 0.3333, 0.5, 0.1289], ["C", 0.5, 0.8333, 0.1289], ["C", 0.5, 0.3333, 0.1289], ["C", 0.6667, 0.6667, 0.1289], ["C", 0.8333, 0.0, 0.1289], ["C", 0.6667, 0.1667, 0.1289], ["C", 0.8333, 0.5, 0.1289], ["C", 0.0, 0.8333, 0.1289], ["C", 0.0, 0.3333, 0.1289], ["Si", 0.1667, 0.6667, 0.1719], ["Si", 0.3333, 0.0, 0.1719], ["Si", 0.1667, 0.1667, 0.1719], ["Si", 0.3333, 0.5, 0.1719], ["Si", 0.5, 0.8333, 0.1719], ["Si", 0.5, 0.3333, 0.1719], ["Si", 0.6667, 0.6667, 0.1719], ["Si", 0.8333, 0.0, 0.1719], ["Si", 0.6667, 0.1667, 0.1719], ["Si", 0.8333, 0.5, 0.1719], ["Si", 0.0, 0.8333, 0.1719], ["Si", 0.0, 0.3333, 0.1719], ["C", 1.0, 0.5, 0.1861], ["C", 0.1667, 0.8333, 0.1861], ["C", 0.0, 0.0, 0.1861], ["C", 0.1667, 0.3333, 0.1861], ["C", 0.3333, 0.6667, 0.1861], ["C", 0.3333, 0.1667, 0.1861], ["C", 0.5, 0.5, 0.1861], ["C", 0.6667, 0.8333, 0.1861], ["C", 0.5, 1.0, 0.1861], ["C", 0.6667, 0.3333, 0.1861], ["C", 0.8333, 0.6667, 0.1861], ["C", 0.8333, 0.1667, 0.1861], ["Si", 1.0, 0.5, 0.2291], ["Si", 0.1667, 0.8333, 0.2291], ["Si", 0.0, 0.0, 0.2291], ["Si", 0.1667, 0.3333, 0.2291], ["Si", 0.3333, 0.6667, 0.2291], ["Si", 0.3333, 0.1667, 0.2291], ["Si", 0.5, 0.5, 0.2291], ["Si", 0.6667, 0.8333, 0.2291], ["Si", 0.5, 1.0, 0.2291], ["Si", 0.6667, 0.3333, 0.2291], ["Si", 0.8333, 0.6667, 0.2291], ["Si", 0.8333, 0.1667, 0.2291], ["C", 0.1667, 0.6667, 0.2435], ["C", 0.3333, 0.0, 0.2435], ["C", 0.1667, 0.1667, 0.2435], ["C", 0.3333, 0.5, 0.2435], ["C", 0.5, 0.8333, 0.2435], ["C", 0.5, 0.3333, 0.2435], ["C", 0.6667, 0.6667, 0.2435], ["C", 0.8333, 0.0, 0.2435], ["C", 0.6667, 0.1667, 0.2435], ["C", 0.8333, 0.5, 0.2435], ["C", 0.0, 0.8333, 0.2435], ["C", 0.0, 0.3333, 0.2435], ["H", 0.1667, 0.6667, 0.2678], ["H", 0.3333, 0.0, 0.2678], ["H", 0.1667, 0.1667, 0.2678], ["H", 0.3333, 0.5, 0.2678], ["H", 0.5, 0.8333, 0.2678], ["H", 0.5, 0.3333, 0.2678], ["H", 0.6667, 0.6667, 0.2678], ["H", 0.8333, 0.0, 0.2678], ["H", 0.6667, 0.1667, 0.2678], ["H", 0.8333, 0.5, 0.2678], ["H", 0.0, 0.8333, 0.2678], ["H", 0.0, 0.3333, 0.2678], ["O", 0.7995, 0.6457, 0.7231], ["O", 0.3321, 0.6553, 0.9644], ["O", 0.0109, 0.8936, 0.7178], ["Zr", 0.996, 0.1833, 0.6908], ["O", 0.3856, 0.8449, 0.8507], ["O", 0.8287, 0.6638, 0.6611], ["O", 0.6197, 0.7534, 0.7246], ["O", 0.31, 0.1513, 0.9628], ["O", 0.5387, 0.9928, 0.7344], ["O", 0.9217, 0.116, 0.8461], ["O", 0.1636, 0.4974, 0.8465], ["Zr", 0.3309, 0.8024, 0.7583], ["O", 0.8784, 0.9408, 0.7678], ["O", 0.4832, 0.4806, 0.6617], ["Zr", 0.814, 0.5138, 0.8812], ["O", 0.487, 0.2163, 0.7809], ["Tm", 0.9673, 0.1214, 0.7993], ["Zr", 0.5482, 0.9371, 0.8172], ["O", 0.3229, 0.1641, 0.6601], ["O", 0.0575, 0.9106, 0.8035], ["O", 0.3775, 0.4541, 0.7295], ["O", 0.6375, 0.8387, 0.84], ["Tm", 0.9585, 0.31, 0.8724], ["O", 0.4853, 0.1762, 0.9063], ["Zr", 0.16, 0.5484, 0.6887], ["Zr", 0.3969, 0.3258, 0.694], ["O", 0.2064, 0.9107, 0.7533], ["O", 0.3694, 0.9286, 0.7962], ["O", 0.2731, 0.0569, 0.8405], ["Zr", 0.6708, 0.1596, 0.9277], ["O", 0.9927, 0.4925, 0.9636], ["O", 0.6336, 0.4841, 0.9062], ["Zr", 0.2727, 0.0578, 0.793], ["O", 0.6461, 0.3057, 0.9607], ["O", 0.5267, 0.5136, 0.9619], ["Zr", 0.4122, 0.0294, 0.8739], ["O", 0.7365, 0.0747, 0.79], ["O", 0.2367, 0.5974, 0.7752], ["Zr", 0.5999, 0.5741, 0.7461], ["O", 0.1816, 0.1827, 0.7055], ["Tm", 0.4947, 0.81, 0.9334], ["O", 0.0502, 0.6913, 0.8432], ["Zr", 0.7985, 0.9362, 0.8746], ["O", 0.5196, 0.8097, 0.7788], ["Zr", 0.704, 0.6625, 0.9325], ["O", 0.8618, 0.3868, 0.836], ["Zr", 0.265, 0.4178, 0.7688], ["O", 0.7801, 0.3132, 0.7173], ["O", 0.17, 0.8504, 0.6625], ["Zr", 0.2143, 0.6718, 0.8722], ["O", 0.7506, 0.6614, 0.7805], ["O", 0.8579, 0.1785, 0.6598], ["Tm", 0.0626, 0.8614, 0.9321], ["O", 0.8565, 0.6922, 0.9635], ["O", 0.5888, 0.401, 0.7199], ["Zr", 0.995, 0.1453, 0.9329], ["O", 0.8229, 0.0278, 0.713], ["O", 0.3351, 0.6725, 0.6598], ["O", 0.7575, 0.3458, 0.7732], ["O", 0.4654, 0.516, 0.787], ["Zr", 0.9653, 0.7937, 0.7602], ["Tm", 0.4709, 0.3148, 0.9372], ["Zr", 0.7032, 0.9454, 0.7528], ["O", 0.149, 0.3185, 0.9631], ["O", 0.67, 0.3521, 0.6606], ["O", 0.9957, 0.0047, 0.6627], ["O", 0.9887, 0.5054, 0.6596], ["O", 0.0766, 0.3723, 0.7191], ["O", 0.2011, 0.2132, 0.7853], ["Tm", 0.5051, 0.8522, 0.6888], ["O", 0.6704, 0.4761, 0.8405], ["Tm", 0.1528, 0.5025, 0.9359], ["O", 0.3237, 0.655, 0.9055], ["Tm", 0.6493, 0.6532, 0.8217], ["O", 0.498, 0.0001, 0.6607], ["O", 0.0284, 0.3393, 0.7815], ["Zr", 0.1966, 0.9965, 0.6956], ["O", 0.1049, 0.3163, 0.9064], ["O", 0.5254, 0.9991, 0.9614], ["O", 0.8358, 0.1637, 0.9611], ["O", 0.9968, 0.9931, 0.8994], ["Tm", 0.813, 0.8202, 0.6922], ["Zr", 0.809, 0.4969, 0.6906], ["O", 0.8882, 0.7001, 0.9047], ["O", 0.5739, 0.1285, 0.8385], ["Zr", 0.6689, 0.3162, 0.8151], ["Zr", 0.5801, 0.2086, 0.7396], ["O", 0.8503, 0.8007, 0.8494], ["O", 0.1603, 0.3622, 0.6616], ["O", 0.0049, 0.9964, 0.9625], ["O", 0.6578, 0.7826, 0.9044], ["O", 0.1807, 0.8234, 0.9634], ["O", 0.0253, 0.5371, 0.8954], ["O", 0.6601, 0.8302, 0.6604], ["O", 0.0091, 0.5759, 0.7131], ["Zr", 0.0649, 0.879, 0.852], ["Zr", 0.9456, 0.4267, 0.7479], ["O", 0.7727, 0.3201, 0.8964], ["O", 0.6633, 0.8106, 0.9626], ["O", 0.9929, 0.6193, 0.7716], ["O", 0.825, 0.1083, 0.9044], ["O", 0.3057, 0.7205, 0.7153], ["Tm", 0.0548, 0.5358, 0.811], ["O", 0.5463, 0.9815, 0.9008], ["O", 0.2006, 0.8784, 0.8894], ["O", 0.3971, 0.1376, 0.7143]]}, "definitions": "The barrier for holes is the channel's valence edge less the insulator's, and that for electrons is the insulator's conduction edge less the channel's. By our own rule, the glass's valence edge passes over one filled level for every 20 anions, which in oxides usually puts it 0.2 to 0.7 eV under the highest, and with nitrogen can put it further. Its conduction edge passes over up to as many empty levels that are spread over fewer than ten atoms.", "run_times": ["r²SCAN and HSE06 on the channel's crystal in our DFT code (8 atoms): 8 s on 16 vCPUs (Intel Xeon).", "melt, quench and vibrations of the glass with PET-MAD, 6 runs (97 atoms): 1,408 to 1,802 s each on 4 vCPUs (AMD EPYC).", "r²SCAN relaxation of the glass in our DFT code, 6 runs (97 atoms): 163 to 649 s each on 16 vCPUs (Intel Xeon).", "levels of the glass in our DFT code, once with HSE06 and twice with dielectric-dependent PBE0, 6 runs (97 atoms): 340 to 589 s each on 16 vCPUs (Intel Xeon).", "melt and quench of the insulator on the channel with PET-MAD, 10 runs (274 atoms): 843 to 2,779 s each on 16 vCPUs (AMD EPYC, Intel Xeon).", "r²SCAN relaxation of the stack in our DFT code, 10 runs (370 atoms): 366 to 692 s each on 16 vCPUs (Intel Xeon)."]}